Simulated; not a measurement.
{"formula": "CsK3Cu2As2", "space_group": "Pm", "property": "relaxed structure and formation energy", "method": {"name": "r²SCAN+rVV10", "program": "dft"}, "notes": ["The hull is built from a list of measured and predicted phases of these elements, in the same method. Most of those were relaxed by a learned potential and then loosely by DFT, which in a few left the potential's cell as it was.", "In our tests the cohesive energies of 22 transition metals missed by 0.4 eV per atom on average, and a compound carries its elements' errors in proportion.", "A label such as K1 counts that element's sites, in the structure's order.", "The formation energy is relative to bcc Cs, bcc K, fcc Cu and grey As.", "Our list of phases has no other structure of this formula, so none was compared."], "caution": "Some of these results are doubtful; see the notes after them.", "structure": {"cell": {"a": 6.006, "b": 5.873, "c": 6.871, "beta": 107.89}, "sites": [["Cs", "1a", 0, 0, 0], ["K", "1a", 0.3549, 0, 0.6817], ["K", "1b", 0.1078, 0.5, 0.3442], ["K", "1b", 0.7635, 0.5, 0.6689], ["Cu", "2c", 0.5636, 0.2581, 0.1833], ["As", "1a", 0.7622, 0, 0.4319], ["As", "1b", 0.3547, 0.5, 0.9257]], "relaxed_in": "r²SCAN+rVV10", "before_relaxation": {"source": "a calculated one from the Open Quantum Materials Database", "space_group": "Pm", "cell": {"a": 6.394, "b": 6.102, "c": 6.553, "beta": 107.71}, "sites": [["Cs", "1a", 0, 0, 0], ["K", "1a", 0.3444, 0, 0.668], ["K", "1b", 0.0386, 0.5, 0.3568], ["K", "1b", 0.6982, 0.5, 0.6837], ["Cu", "2c", 0.5289, 0.2519, 0.1776], ["As", "1a", 0.7458, 0, 0.426], ["As", "1b", 0.2987, 0.5, 0.9361]]}}, "values": {"formation_energy_eV_per_atom": -0.431, "energy_above_hull_meV_per_atom": 16, "cohesive_energy_eV_per_atom": 2.67, "band_gap_eV": 1.07, "gap_is_direct": true, "least_direct_gap_eV": 1.07, "density_g_per_cm3": 3.8, "volume_Å3_per_atom": 28.83, "magnetic_order": "none", "dimensions_of_bonding": 3, "is_polar": true, "nearest_neighbours_Å": {"Cu–As": 2.32, "K–As": 3.36, "K–Cu": 3.42, "Cs–K": 3.49}, "neighbours": {"Cs": "6 K at 3.49 to 3.82 Å, 4 Cu at 3.57 Å and 4 As (1 at 3.67, 1 at 3.72 and 2 at 3.75 Å)", "K1 and K3": "4 As at 3.36 to 3.45 Å, 2 Cs at 3.49 to 3.82 Å, 2 Cu at 3.48 to 3.62 Å and 4 K at 3.48 to 3.88 Å", "K2": "4 Cu (2 at 3.42 and 2 at 3.55 Å), 4 K (1 at 3.48, 2 at 3.75 and 1 at 3.88 Å), 4 As (1 at 3.62, 2 at 3.75 and 1 at 3.81 Å) and 2 Cs at 3.70 Å [1 more As at 4.55 Å]", "Cu": "2 As at 2.32 Å (177° apart), 2 Cu at 2.84 and 3.03 Å, 4 K at 3.42 to 3.62 Å and 2 Cs at 3.57 Å", "As1 and As2": "2 Cu at 2.32 Å (76 to 82° apart), 6 K at 3.36 to 3.81 Å and 2 Cs at 3.67 to 3.75 Å"}, "lowest_mixture_of_other_formulas": [{"formula": "K2CuAs", "space_group": "Cmcm", "share_of_atoms": 0.5, "formation_energy_eV_per_atom": -0.445, "structure_is_from": "the Materials Project"}, {"formula": "CsKCuAs", "space_group": "P2_1/m", "share_of_atoms": 0.5, "formation_energy_eV_per_atom": -0.449, "structure_is_from": "OQMD"}], "energy_above_that_mixture_meV_per_atom": 16}, "notes_on_the_results": {"notes": ["DFT reaches this structure both by itself and after a learned potential has taken the relaxation's first steps. No distortion of lower symmetry was looked for, except any that an order of spins or orbitals brings, so the crystal may be unstable against one.", "The crystal's relaxation moved far from the starting structure.", "No moments survive from a start with parallel spins.", "The band gap is direct, at Γ.", "At its size, the gap in r²SCAN+rVV10 is typically 20 to 40% too narrow, by our tests, and can be under half the real one."], "on_the_method": {"known_error": "On compounds with a large volume per atom in our tests, it missed measured formation enthalpies by 0.06 eV per atom and volumes by 1.7% on average. Its competing phases and elements may have used any of our builds. Put on one zero, their energies agreed within 0.13 meV per atom in nine of ten, but about one magnetic run in fifty ended in another state."}}, "run_times": {"relaxation_and_ground_state": ["The learned potential PET-MAD, first guess at the structure, which DFT may not use (8 atoms): 16 s on 4 vCPUs (AMD EPYC).", "r²SCAN+rVV10 single point, 3 runs (8 atoms): from 14 s (36 k-points, spin-polarised) to 19 s (40 k-points, spin-polarised) on 4 vCPUs (AMD EPYC), summing to 49 s.", "r²SCAN+rVV10 relaxation (8 atoms, 80 k-points, 6 steps): 16 s on 16 vCPUs (Intel Xeon).", "r²SCAN+rVV10 relaxation, 2 runs (8 atoms, 24 k-points): 8 s (2 steps) and 17 s (5 steps) on 4 vCPUs (AMD EPYC).", "r²SCAN+rVV10 single point with band energies (8 atoms, 40 k-points, bands at 113 k-points): 19 s on 16 vCPUs (Intel Xeon).", "r²SCAN+rVV10 single point with band energies (8 atoms, 40 k-points, bands at 5 k-points): 10 s on 4 vCPUs (AMD EPYC).", "Together these used 16 vCPU-minutes."]}}